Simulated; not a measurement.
{"formula": "Sr2P6O17", "space_group": "P2_1", "property": "band gap", "method": {"name": "HSE06, without phonons or spin–orbit coupling, but for the values that name the coupling", "program": "dft"}, "structure": {"cell": {"a": 7.189, "b": 13.318, "c": 7.204, "beta": 105.33}, "sites": [["Sr", "2a", 0.19, 0, 0.3784], ["Sr", "2a", 0.2155, 0.7143, 0.6716], ["P", "2a", 0.0134, 0.7799, 0.1016], ["P", "2a", 0.2425, 0.4595, 0.0228], ["P", "2a", 0.2592, 0.4911, 0.4466], ["P", "2a", 0.318, 0.2695, 0.4985], ["P", "2a", 0.3243, 0.9666, 0.8817], ["P", "2a", 0.34, 0.1811, 0.8839], ["O", "2a", 0.079, 0.8212, 0.3], ["O", "2a", 0.0946, 0.552, 0.4727], ["O", "2a", 0.1238, 0.1846, 0.8908], ["O", "2a", 0.1443, 0.5239, 0.8617], ["O", "2a", 0.1464, 0.7505, 0.9882], ["O", "2a", 0.1521, 0.3537, 0.031], ["O", "2a", 0.1693, 0.1924, 0.4134], ["O", "2a", 0.2064, 0.3754, 0.4618], ["O", "2a", 0.2269, 0.979, 0.0359], ["O", "2a", 0.2553, 0.5065, 0.2223], ["O", "2a", 0.2469, 0.9033, 0.7091], ["O", "2a", 0.3517, 0.076, 0.7856], ["O", "2a", 0.3634, 0.2614, 0.7338], ["O", "2a", 0.4564, 0.5155, 0.5623], ["O", "2a", 0.455, 0.435, 0.0198], ["O", "2a", 0.479, 0.1921, 0.0709], ["O", "2a", 0.4942, 0.7748, 0.5459]], "relaxed_in": "r²SCAN", "starting_structure": "a measured one from the Crystallography Open Database"}, "values": {"band_gap_eV": 7.49, "gap_type": "direct", "valence_top_at": "Γ", "conduction_bottom_at": "Γ", "least_direct_gap_eV": 7.49, "band_gap_with_spin_orbit_eV": 7.49}, "ground_state": {"method": "r²SCAN", "program": "dft", "energy_above_hull_meV_per_atom": 0, "band_gap_eV": 6.3, "magnetic_order": "none"}, "notes_on_the_results": {"notes": ["Spin–orbit coupling doesn't change the gap in r²SCAN on this structure, and so is taken not to change HSE06's."], "on_the_method": {"known_error": "In our tests on 19 crystals other than halides to which it gave over 6 eV, HSE06 missed the measured gap, mostly an edge of absorption, by 0.65 eV on average, and was usually too narrow."}}, "run_times": {"this_property": ["HSE06 single point with band energies (50 atoms, 12 k-points, bands at 7 k-points): 82 s on 32 vCPUs (AMD EPYC).", "r²SCAN+SOC single point with band energies (50 atoms, 20 k-points, with a search for the band edges over many further k-points): 5.8 min on 16 vCPUs (AMD EPYC).", "Together these used 2.3 vCPU-hours.", "Of these, the runs added for a study of the band edges with spin–orbit coupling (methods run: r²SCAN+SOC) used 93 vCPU-minutes.", "A calculation may also rest on runs that weren't added for it."]}}